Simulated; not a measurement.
{"material": "amorphous SiO₂/largely crystalline HfO₂ with an oxide layer of 75% Gd and 25% Zr", "family": "dipole layers between amorphous silica and largely crystalline hafnia", "design": {"dopant": "Zr", "codopant": "Gd", "share": 75}, "added_cations_1e14_per_cm2": {"Gd": 5.44, "Zr": 1.81}, "method": "Learned potentials made this structure. NEP89 quenched the two films, and PET-MAD relaxed them, and then, with every mass set to 25 u, melted the middle of the stack at 5000 K, held it at 3200 K for 4.5 ps, cooled it to 1400 K in 9 ps and then to 100 K, and relaxed it. r²SCAN in VASP at 420 eV (PAW, Γ point, dipole correction) then relaxed it for up to 12 steps, towards 0.12 eV/Å. Atoms tagged 0 stayed where the potentials put them, and those tagged 2 moved as one body. A threshold shift is the vacuum step of a blank, which is the same stack with a layer of HfO₂, less this stack's. The learned potential is poor for open 4f shells, so it melted Y in place of Gd, and only the DFT relaxation tells the two apart. There Gd is trivalent, with its 4f electrons held in the core, so their levels are left out of the gap. Our DFT code has no PAW file of Eu, Gd or Yb with 4f in the core, so VASP calculated these cells. The undoped ones are our DFT code's.", "check_against_measurements": "This method missed its check: for six elements, differences between mean shifts were 0.32 V off, where 0.25 was allowed and predicting no change gives 0.44. That supports a large change's direction, and not its size. The other quantities are unchecked. Measured with Gd alone, in other stacks: about −0.35 V from a cap of unknown dose, though +0.11 V without the gate's silicon overlayer (Caraveo-Frescas et al., Applied Physics Letters, 2012). No measured shift was compared for Zr.", "limits": "There is no silicon channel, gate metal or fixed charge, and the layer was put at the interface by hand. The potentials have no explicit long-range electrostatics. PET-MAD's energies favour large dipoles more than r²SCAN's do, so it probably exaggerates differences between layers. The slab's free faces can set its gap. The melt's height is fixed by an assumed volume for each oxide, which the added thickness mostly repeats.", "note": "This is one small glass. Its step scatters from glass to glass by 0.6 to 1.2 V, depending on the layer, so only the mean of many is a prediction. A state's shares are of its weight inside VASP's PAW spheres, and another division would give other shares.", "zero_of_the_shifts": "The blank only adds HfO₂ to HfO₂, which should shift nothing, yet its vacuum step lies 0.26 ± 0.05 V from that of the stack with no layer, for an unknown cause. So the zero of these shifts is unsure by about that much, and those from the blank were mostly more negative than the measured ones. This layer's mean shift is negative from the blank and positive from the stack with no layer, so the calculation doesn't show which way it moves a threshold.", "threshold_shift_of_all_cells_V": {"mean": -0.244, "standard_error": 0.07, "cells": 128, "mean_from_the_stack_with_no_layer": 0.021}, "r2SCAN": {"vacuum_step_hafnia_less_silica_eV": -1.637, "slab_gap_eV": 4.355, "highest_filled_state_shares": {"Si": 0.0, "O": 0.88, "Hf": 0.08, "Zr": 0.01, "Gd": 0.04}, "lowest_empty_state_shares": {"Si": 0.0, "O": 0.15, "Hf": 0.85, "Zr": 0.0, "Gd": 0.0}, "threshold_shift_V": -0.385, "largest_force_left_eV_per_angstrom": 0.05, "dopants": {"Gd": {"effective_coordination_number": 5.16, "oxygen_bond_angstrom": 2.269, "share_of_its_oxygens_on_Si": 0.43, "share_of_its_oxygens_on_Hf": 0.52}, "Zr": {"effective_coordination_number": 4.44, "oxygen_bond_angstrom": 2.036, "share_of_its_oxygens_on_Si": 0.44, "share_of_its_oxygens_on_Hf": 0.22}}, "Si_O_Si_bridges": 42, "oxygens_on_one_Si": 12, "O_O_bonds": 0}, "structure_from_the_learned_potentials": {"cell_angstrom": [10.5, 10.5, 29.0], "elements": "Si O Si O Si O Si Si O O O Si O Si O O O Si O O O O Si O Si O O O O Si O O O O O O Si Si Si Si Si O O O O O Si O O O O O O O O O Si O O O Si Si O O O Si O Si O O Si Si O O Hf Hf O O Hf O Hf O O O O Hf Hf O Hf O Hf O O Hf O O O O O Hf O Hf O O O O Hf O O O O Hf O O Hf O O Hf Hf O O Hf O Hf Hf O Hf O O O Hf O O O Hf O O O O O O Hf Hf O Zr O Zr Gd O O O O O O O Gd Gd O Gd O O Gd O O Gd", "tags": "010100001111110111111101100110010010111010000111100000100001010011010010121221122121122112221112211121211111221211112211122212121221221222121222111111111111111111111", "positions_angstrom": [[3.743, 9.258, 7.151], [4.664, 0.858, 11.464], [0.996, 9.025, 6.31], [1.364, 2.779, 17.519], [5.669, 6.847, 7.317], [3.729, 0.395, 7.365], [1.188, 6.043, 5.99], [9.689, 3.949, 5.759], [9.622, 9.133, 12.252], [6.571, 2.919, 11.952], [8.848, 3.854, 12.425], [8.748, 1.02, 9.198], [0.466, 8.203, 10.156], [1.413, 4.335, 10.621], [6.398, 7.084, 8.742], [6.593, 3.09, 18.235], [2.748, 1.6, 9.898], [7.299, 4.387, 12.081], [0.038, 4.702, 9.878], [8.988, 10.058, 9.829], [4.336, 3.412, 10.96], [2.029, 5.358, 11.64], [3.985, 4.706, 6.112], [6.769, 3.168, 15.001], [0.976, 2.365, 15.981], [5.349, 4.508, 5.186], [6.988, 3.467, 7.02], [9.044, 2.101, 10.386], [2.299, 0.914, 12.493], [10.188, 5.199, 8.424], [9.614, 4.097, 7.386], [5.649, 5.069, 16.134], [8.946, 6.193, 8.709], [3.477, 3.138, 6.35], [2.421, 3.999, 9.366], [4.702, 2.614, 8.432], [3.619, 2.942, 9.607], [6.836, 4.796, 15.027], [3.067, 0.57, 11.091], [4.295, 1.884, 7.047], [9.715, 2.556, 11.792], [2.595, 9.152, 6.002], [4.532, 5.652, 7.362], [8.241, 4.316, 5.053], [0.747, 9.041, 7.92], [10.251, 1.3, 16.285], [5.024, 2.397, 12.041], [8.262, 7.723, 10.595], [4.402, 2.547, 13.489], [8.18, 1.117, 6.015], [0.695, 7.567, 5.643], [9.844, 1.242, 8.025], [0.072, 10.287, 5.821], [0.232, 5.026, 5.173], [2.375, 9.726, 10.533], [2.716, 5.594, 5.586], [6.854, 4.629, 5.868], [5.634, 1.477, 6.235], [7.288, 1.22, 8.426], [9.656, 1.444, 12.963], [9.772, 1.103, 6.373], [9.503, 8.766, 10.689], [5.046, 8.304, 6.814], [3.22, 8.6, 8.544], [7.265, 5.314, 10.725], [7.676, 6.538, 9.67], [6.85, 6.189, 6.378], [1.708, 8.876, 9.277], [0.929, 5.877, 7.601], [10.278, 2.436, 5.575], [2.47, 0.49, 14.024], [7.044, 1.832, 6.93], [4.637, 8.509, 16.502], [3.047, 3.107, 21.934], [5.439, 1.339, 18.474], [1.798, 6.599, 23.52], [5.901, 4.854, 23.944], [0.485, 5.213, 16.684], [2.68, 10.232, 19.878], [0.651, 4.85, 23.947], [1.798, 3.101, 23.52], [4.205, 1.401, 20.243], [8.296, 3.101, 21.934], [6.913, 1.286, 19.94], [6.876, 8.393, 20.007], [9.71, 8.349, 22.416], [7.048, 3.102, 23.521], [1.373, 10.204, 18.202], [2.933, 3.091, 19.78], [0.654, 8.35, 23.94], [4.46, 8.353, 22.416], [5.575, 10.103, 22.131], [4.092, 3.208, 18.115], [5.522, 4.889, 18.413], [0.315, 3.28, 14.837], [0.653, 1.352, 23.943], [8.295, 6.604, 21.934], [9.414, 1.328, 20.258], [9.009, 8.4, 15.18], [5.344, 8.323, 18.465], [3.094, 4.855, 23.892], [8.009, 6.668, 19.762], [0.324, 6.598, 22.131], [1.204, 10.066, 14.479], [3.96, 10.162, 18.375], [1.673, 8.47, 20.065], [7.999, 10.055, 19.791], [9.429, 8.304, 20.267], [0.326, 3.102, 22.13], [3.044, 10.101, 21.932], [9.351, 6.714, 18.136], [9.711, 4.85, 22.417], [1.334, 6.571, 18.603], [9.382, 4.96, 20.257], [0.016, 1.298, 18.498], [0.712, 6.477, 14.441], [8.345, 1.355, 23.892], [1.797, 10.1, 23.517], [0.26, 8.392, 18.583], [1.61, 1.513, 19.888], [9.374, 10.043, 18.329], [9.711, 1.352, 22.416], [5.902, 1.352, 23.946], [7.046, 6.602, 23.519], [7.975, 3.1, 19.809], [3.095, 8.352, 23.891], [2.831, 6.573, 19.891], [3.095, 1.353, 23.885], [4.19, 8.234, 20.201], [8.342, 4.853, 23.889], [4.46, 4.853, 22.417], [1.639, 4.577, 19.872], [8.346, 8.352, 23.892], [8.295, 10.103, 21.935], [0.1, 4.85, 18.58], [5.574, 3.102, 22.132], [3.045, 6.602, 21.934], [5.903, 8.354, 23.943], [6.546, 6.679, 18.233], [0.322, 10.101, 22.13], [3.953, 6.433, 18.188], [4.463, 1.352, 22.415], [7.049, 10.102, 23.521], [5.574, 6.604, 22.129], [9.647, 9.871, 14.047], [3.807, 10.218, 14.495], [9.779, 6.653, 15.751], [5.966, 10.066, 15.527], [4.216, 4.85, 20.232], [7.902, 0.319, 14.684], [5.146, 1.221, 16.47], [6.71, 5.196, 13.396], [0.764, 3.129, 11.629], [8.31, 5.285, 15.464], [6.905, 4.885, 19.947], [8.724, 2.365, 14.796], [2.707, 9.682, 16.468], [2.341, 1.66, 15.291], [4.464, 3.104, 15.54], [6.537, 10.023, 18.023], [1.128, 8.109, 16.652], [2.398, 6.252, 16.478], [9.41, 3.12, 18.38], [2.964, 4.673, 15.168], [1.509, 4.699, 13.604]]}, "structure_after_r2SCAN": {"cell_angstrom": [10.5, 10.5, 29.0], "elements": "Si O Si O Si O Si Si O O O Si O Si O O O Si O O O O Si O Si O O O O Si O O O O O O Si Si Si Si Si O O O O O Si O O O O O O O O O Si O O O Si Si O O O Si O Si O O Si Si O O Hf Hf O O Hf O Hf O O O O Hf Hf O Hf O Hf O O Hf O O O O O Hf O Hf O O O O Hf O O O O Hf O O Hf O O Hf Hf O O Hf O Hf Hf O Hf O O O Hf O O O Hf O O O O O O Hf Hf O Zr O Zr Gd O O O O O O O Gd Gd O Gd O O Gd O O Gd", "tags": "010100001111110111111101100110010010111010000111100000100001010011010010121221122121122112221112211121211111221211112211122212121221221222121222111111111111111111111", "positions_angstrom": [[3.743, 9.258, 7.151], [4.725, 0.869, 11.294], [0.996, 9.025, 6.31], [1.706, 2.793, 17.446], [5.669, 6.847, 7.317], [3.729, 0.395, 7.365], [1.188, 6.043, 5.99], [9.689, 3.949, 5.759], [9.686, 9.167, 12.216], [6.615, 2.934, 11.827], [8.925, 3.827, 12.362], [8.753, 1.007, 9.193], [0.469, 8.182, 10.14], [1.455, 4.394, 10.543], [6.398, 7.084, 8.742], [6.91, 3.075, 18.095], [2.726, 1.62, 9.826], [7.385, 4.369, 12.013], [0.036, 4.706, 9.873], [8.973, 10.032, 9.796], [4.298, 3.423, 10.942], [2.104, 5.464, 11.487], [3.985, 4.706, 6.112], [6.981, 3.175, 14.868], [1.294, 2.371, 15.916], [5.349, 4.508, 5.186], [6.988, 3.467, 7.02], [9.122, 2.07, 10.374], [2.425, 0.971, 12.423], [10.188, 5.199, 8.424], [9.614, 4.097, 7.386], [5.96, 5.09, 16.086], [8.946, 6.193, 8.709], [3.477, 3.138, 6.35], [2.432, 4.031, 9.275], [4.702, 2.614, 8.432], [3.602, 2.965, 9.568], [7.092, 4.805, 14.937], [3.109, 0.586, 10.995], [4.295, 1.884, 7.047], [9.84, 2.562, 11.742], [2.595, 9.152, 6.002], [4.532, 5.652, 7.362], [8.241, 4.316, 5.053], [0.747, 9.041, 7.92], [10.571, 1.313, 16.243], [5.086, 2.385, 11.932], [8.269, 7.714, 10.609], [4.516, 2.474, 13.407], [8.18, 1.117, 6.015], [0.695, 7.567, 5.643], [9.844, 1.242, 8.025], [0.072, 10.287, 5.821], [0.232, 5.026, 5.173], [2.368, 9.744, 10.503], [2.716, 5.594, 5.586], [6.854, 4.629, 5.868], [5.634, 1.477, 6.235], [7.288, 1.22, 8.426], [9.858, 1.469, 12.929], [9.772, 1.103, 6.373], [9.511, 8.76, 10.668], [5.046, 8.304, 6.814], [3.22, 8.6, 8.544], [7.298, 5.295, 10.673], [7.682, 6.544, 9.658], [6.85, 6.189, 6.378], [1.709, 8.864, 9.27], [0.929, 5.877, 7.601], [10.278, 2.436, 5.575], [2.716, 0.502, 13.922], [7.044, 1.832, 6.93], [4.866, 8.454, 16.419], [3.345, 3.113, 21.779], [5.741, 1.327, 18.356], [2.096, 6.605, 23.366], [6.199, 4.86, 23.789], [0.82, 5.219, 16.57], [2.976, 10.243, 19.759], [0.95, 4.856, 23.792], [2.097, 3.108, 23.366], [4.507, 1.418, 20.104], [8.594, 3.107, 21.78], [7.218, 1.28, 19.794], [7.183, 8.392, 19.881], [10.008, 8.356, 22.261], [7.346, 3.108, 23.366], [1.665, 10.216, 18.124], [3.236, 3.095, 19.647], [0.952, 8.356, 23.786], [4.759, 8.36, 22.261], [5.873, 10.109, 21.976], [4.422, 3.187, 18.002], [5.834, 4.882, 18.312], [0.643, 3.269, 14.758], [0.951, 1.358, 23.788], [8.593, 6.611, 21.779], [9.706, 1.344, 20.127], [9.237, 8.366, 15.091], [5.644, 8.316, 18.37], [3.392, 4.861, 23.738], [8.318, 6.667, 19.627], [0.622, 6.604, 21.976], [1.443, 10.084, 14.388], [4.281, 10.148, 18.292], [1.992, 8.475, 19.923], [8.294, 10.051, 19.653], [9.728, 8.3, 20.124], [0.624, 3.108, 21.975], [3.343, 10.107, 21.778], [9.648, 6.708, 17.999], [10.009, 4.856, 22.262], [1.624, 6.594, 18.488], [9.694, 4.976, 20.12], [0.33, 1.308, 18.407], [0.987, 6.492, 14.334], [8.643, 1.361, 23.737], [2.095, 10.106, 23.363], [0.562, 8.404, 18.465], [1.918, 1.528, 19.782], [9.686, 10.061, 18.222], [10.009, 1.358, 22.262], [6.201, 1.358, 23.791], [7.345, 6.609, 23.364], [8.283, 3.093, 19.662], [3.393, 8.358, 23.736], [3.126, 6.571, 19.759], [3.393, 1.36, 23.731], [4.498, 8.22, 20.081], [8.64, 4.859, 23.734], [4.759, 4.859, 22.262], [1.967, 4.596, 19.724], [8.644, 8.358, 23.738], [8.593, 10.11, 21.78], [0.42, 4.873, 18.46], [5.872, 3.108, 21.977], [3.344, 6.608, 21.779], [6.202, 8.361, 23.788], [6.843, 6.678, 18.138], [0.62, 10.107, 21.976], [4.265, 6.412, 18.094], [4.761, 1.358, 22.26], [7.347, 10.108, 23.367], [5.872, 6.61, 21.974], [9.888, 9.883, 14.01], [4.059, 10.196, 14.327], [10.068, 6.639, 15.657], [6.259, 9.99, 15.399], [4.529, 4.836, 20.105], [8.208, 0.354, 14.702], [5.395, 1.143, 16.368], [6.853, 5.214, 13.331], [0.875, 3.174, 11.566], [8.614, 5.216, 15.308], [7.227, 4.873, 19.806], [9.005, 2.422, 14.795], [3.0, 9.728, 16.362], [2.634, 1.623, 15.24], [4.742, 3.087, 15.469], [6.834, 10.001, 17.909], [1.362, 8.142, 16.539], [2.757, 6.328, 16.338], [9.731, 3.135, 18.258], [3.291, 4.704, 15.05], [1.815, 4.706, 13.491]]}, "run_times": ["melt and quench of 2 cells with the learned potential PET-MAD, 64 runs (165 atoms): 2,067 to 12,737 s each on 4 vCPUs (AMD EPYC, Intel Xeon).", "r²SCAN relaxation in VASP, 128 runs (165 atoms): 1,001 to 4,158 s each on 16 vCPUs (AMD EPYC, Intel Xeon).", "HSE06 single point in VASP, 4 runs (165 atoms): 1,374 to 1,859 s each on 16 vCPUs (AMD EPYC, Intel Xeon)."]}